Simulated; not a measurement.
{"material": "amorphous SiO₂/largely crystalline HfO₂ with an oxide layer of 75% La and 25% Dy", "family": "dipole layers between amorphous silica and largely crystalline hafnia", "design": {"dopant": "La", "codopant": "Dy", "share": 25}, "added_cations_1e14_per_cm2": {"Dy": 1.81, "La": 5.44}, "method": "Learned potentials made this structure. NEP89 quenched the two films, and PET-MAD relaxed them, and then, with every mass set to 25 u, melted the middle of the stack at 5000 K, held it at 3200 K for 4.5 ps, cooled it to 1400 K in 9 ps and then to 100 K, and relaxed it. r²SCAN in our DFT code at 500 eV (PAW, Γ point, dipole correction) then relaxed it for up to 12 steps, towards 0.12 eV/Å. Atoms tagged 0 stayed where the potentials put them, and those tagged 2 moved as one body. The undoped stacks' and crystalline oxides' values were calculated beforehand in our DFT code, with the same PAW files. A threshold shift is the vacuum step of a blank, which is the same stack with a layer of HfO₂, less this stack's. The learned potential is poor for open 4f shells, so it melted Y in place of Dy, and only the DFT relaxation tells the two apart. There Dy is trivalent, with its 4f electrons held in the core, so their levels are left out of the gap.", "check_against_measurements": "This method missed its check: for six elements, differences between mean shifts were 0.32 V off, where 0.25 was allowed and predicting no change gives 0.44. That supports a large change's direction, and not its size. The other quantities are unchecked. Measured with Dy alone, in other stacks: about −0.25 V from a 1 nm cap, of which an unknown share reached the interface (Van Elshocht et al., Journal of Vacuum Science and Technology B 27, 209, 2009).", "limits": "There is no silicon channel, gate metal or fixed charge, and the layer was put at the interface by hand. The potentials have no explicit long-range electrostatics. PET-MAD's energies favour large dipoles more than r²SCAN's do, so it probably exaggerates differences between layers. The slab's free faces can set its gap. The melt's height is fixed by an assumed volume for each oxide, which the added thickness mostly repeats.", "note": "This is one small glass. Its step scatters from glass to glass by 0.6 to 1.2 V, depending on the layer, so only the mean of many is a prediction. A state's shares are as our DFT code divides it among the atoms, and another division would give other shares.", "caution": "Some of these results are doubtful; see the notes after them.", "zero_of_the_shifts": "The blank only adds HfO₂ to HfO₂, which should shift nothing, yet its vacuum step lies 0.26 ± 0.05 V from that of the stack with no layer, for an unknown cause. So the zero of these shifts is unsure by about that much, and those from the blank were mostly more negative than the measured ones.", "threshold_shift_of_all_cells_V": {"mean": -0.62, "standard_error": 0.06, "cells": 127, "mean_from_the_stack_with_no_layer": -0.359}, "r2SCAN": {"vacuum_step_hafnia_less_silica_eV": -1.642, "slab_gap_eV": 4.122, "highest_filled_state_shares": {"O": 0.95, "Si": 0.01, "Hf": 0.0, "Dy": 0.01, "La": 0.04}, "lowest_empty_state_shares": {"O": 0.43, "Si": 0.0, "Hf": 0.43, "Dy": 0.0, "La": 0.13}, "threshold_shift_V": 0.049, "largest_force_left_eV_per_angstrom": 1.029, "dopants": {"Dy": {"effective_coordination_number": 5.12, "oxygen_bond_angstrom": 2.285, "share_of_its_oxygens_on_Si": 0.55, "share_of_its_oxygens_on_Hf": 0.27}, "La": {"effective_coordination_number": 5.33, "oxygen_bond_angstrom": 2.438, "share_of_its_oxygens_on_Si": 0.52, "share_of_its_oxygens_on_Hf": 0.48}}, "Si_O_Si_bridges": 41, "oxygens_on_one_Si": 14, "O_O_bonds": 0}, "structure_from_the_learned_potentials": {"cell_angstrom": [10.5, 10.5, 30.0], "elements": "O O O Si O O Si O O Si Si Si O O Si Si O Si O Si O Si Si Si O O Si O Si O O O Si Si O O Si O O Si O O Si O O O O O O O O O O Si O Si Si O O Si O O O O O O O O Si O O O O O O O Hf Hf Hf Hf Hf Hf O Hf O Hf O O O O Hf O Hf O O O Hf O O Hf O O O O O O Hf Hf O O O O Hf Hf O O O O O O O O O O Hf O O O O O Hf Hf Hf Hf O Hf O Hf O O O O O Hf Dy O La Dy O La O La O La O La O O O O O O La O", "tags": "10010000100000111011110111110010001010000100001011110011000110000111010121122221211111121222112222112211111121212121211121222121221122221212122111111111111111111111", "positions_angstrom": [[0.194, 8.788, 14.305], [1.394, 6.51, 7.678], [8.62, 4.161, 5.42], [0.655, 6.3, 11.035], [8.257, 10.079, 8.96], [5.277, 7.773, 5.892], [3.845, 8.242, 6.46], [9.301, 0.424, 6.859], [4.824, 8.278, 10.447], [4.896, 7.31, 9.171], [1.675, 0.043, 9.046], [8.517, 4.153, 8.548], [9.757, 8.275, 7.592], [2.667, 0.768, 8.009], [8.211, 10.055, 10.61], [7.068, 2.397, 11.242], [8.264, 5.73, 12.474], [6.628, 7.547, 6.746], [4.424, 5.804, 9.638], [3.727, 9.171, 13.892], [4.323, 1.784, 10.26], [7.362, 0.779, 16.288], [4.367, 3.67, 6.463], [5.665, 8.522, 11.802], [9.496, 9.727, 11.486], [10.47, 4.852, 11.26], [8.861, 4.711, 11.393], [0.352, 7.167, 12.373], [2.022, 5.938, 6.295], [6.277, 7.185, 8.313], [7.147, 8.922, 11.224], [3.202, 4.806, 6.329], [3.911, 0.792, 6.998], [8.727, 9.536, 7.51], [6.505, 2.82, 9.761], [3.847, 7.892, 8.064], [1.188, 7.631, 13.754], [3.892, 2.138, 6.04], [4.679, 3.568, 8.052], [0.535, 7.675, 8.398], [0.061, 2.708, 6.589], [6.025, 7.323, 12.774], [7.195, 4.681, 6.091], [7.486, 8.92, 6.678], [1.434, 8.998, 8.642], [0.747, 5.16, 5.578], [4.87, 6.868, 18.887], [3.81, 9.864, 6.218], [10.478, 7.104, 9.804], [7.432, 0.859, 11.131], [4.861, 9.64, 12.732], [6.024, 2.716, 12.418], [7.202, 4.192, 7.629], [10.064, 4.243, 6.24], [1.376, 6.297, 14.617], [3.38, 5.05, 10.688], [5.148, 2.332, 8.981], [7.341, 6.294, 6.03], [0.371, 0.977, 8.845], [2.868, 2.062, 10.907], [2.091, 0.621, 10.523], [2.702, 7.331, 5.706], [9.688, 4.899, 7.691], [8.979, 2.593, 8.665], [5.714, 4.137, 5.613], [2.206, 6.166, 10.76], [2.622, 3.6, 10.305], [8.27, 4.979, 9.898], [9.943, 1.676, 7.713], [4.106, 4.865, 12.081], [5.21, 1.019, 7.994], [2.736, 2.035, 12.509], [10.005, 0.817, 24.58], [2.538, 8.347, 13.164], [9.887, 1.889, 20.075], [1.256, 3.21, 22.564], [3.009, 4.627, 23.045], [1.256, 1.964, 24.151], [8.262, 7.209, 24.155], [10.056, 5.396, 18.97], [6.508, 4.628, 23.044], [8.288, 3.009, 20.487], [6.516, 7.173, 20.77], [8.18, 8.478, 20.452], [4.393, 3.573, 14.908], [3.039, 0.42, 19.262], [8.562, 6.837, 19.303], [8.267, 8.458, 22.572], [4.656, 1.635, 18.71], [1.258, 5.738, 22.764], [10.009, 9.873, 23.058], [1.26, 8.459, 22.571], [1.28, 2.911, 20.336], [3.155, 5.378, 17.174], [10.012, 8.505, 24.534], [3.007, 8.507, 24.528], [8.257, 1.962, 24.15], [3.006, 3.26, 24.52], [6.616, 1.852, 20.377], [6.599, 5.688, 19.41], [10.006, 3.258, 24.525], [4.757, 0.489, 22.761], [8.206, 9.836, 18.989], [4.9, 4.348, 19.024], [6.434, 9.686, 20.854], [3.04, 1.798, 20.752], [4.755, 8.228, 20.456], [3.053, 5.592, 19.128], [4.759, 5.742, 22.756], [10.038, 4.387, 20.865], [6.505, 3.258, 24.515], [3.021, 4.314, 20.83], [3.006, 9.875, 23.054], [8.228, 5.67, 16.109], [3.012, 6.064, 24.573], [3.051, 7.127, 20.591], [8.26, 0.485, 22.765], [1.577, 1.663, 18.679], [6.691, 5.8, 17.348], [4.694, 9.539, 18.847], [3.007, 0.819, 24.576], [6.524, 4.346, 20.974], [1.255, 0.487, 22.766], [4.755, 3.215, 22.561], [6.507, 9.876, 23.053], [1.161, 2.507, 15.242], [6.509, 6.065, 24.572], [3.043, 9.648, 20.917], [8.263, 3.21, 22.563], [8.26, 5.738, 22.761], [6.375, 0.323, 18.96], [4.775, 2.941, 20.449], [4.756, 1.965, 24.145], [4.76, 7.211, 24.151], [10.008, 6.063, 24.577], [10.009, 4.625, 23.049], [7.382, 1.709, 17.699], [1.259, 7.21, 24.156], [8.192, 4.269, 18.942], [6.51, 8.507, 24.525], [0.968, 6.784, 19.257], [4.758, 8.464, 22.569], [6.505, 0.818, 24.574], [1.381, 8.375, 20.395], [4.614, 1.756, 13.769], [3.174, 0.093, 14.454], [8.65, 8.073, 13.098], [1.636, 4.593, 15.883], [7.276, 4.29, 15.204], [5.592, 7.93, 16.739], [8.906, 0.479, 15.957], [10.09, 0.498, 18.086], [1.313, 4.268, 18.86], [0.99, 0.917, 13.892], [7.737, 7.323, 15.25], [5.923, 5.051, 13.294], [6.306, 1.484, 15.29], [4.345, 8.241, 15.029], [10.062, 5.261, 16.925], [8.44, 3.174, 11.69], [1.516, 9.569, 18.785], [6.523, 10.009, 16.946], [5.59, 3.447, 16.744], [10.048, 9.201, 20.894]]}, "structure_after_r2SCAN": {"cell_angstrom": [10.5, 10.5, 30.0], "elements": "O O O Si O O Si O O Si Si Si O O Si Si O Si O Si O Si Si Si O O Si O Si O O O Si Si O O Si O O Si O O Si O O O O O O O O O O Si O Si Si O O Si O O O O O O O O Si O O O O O O O Hf Hf Hf Hf Hf Hf O Hf O Hf O O O O Hf O Hf O O O Hf O O Hf O O O O O O Hf Hf O O O O Hf Hf O O O O O O O O O O Hf O O O O O Hf Hf Hf Hf O Hf O Hf O O O O O Hf Dy O La Dy O La O La O La O La O O O O O O La O", "tags": "10010000100000111011110111110010001010000100001011110011000110000111010121122221211111121222112222112211111121212121211121222121221122221212122111111111111111111111", "positions_angstrom": [[0.615, 8.613, 14.236], [1.394, 6.51, 7.678], [8.62, 4.161, 5.42], [0.713, 6.228, 10.954], [8.257, 10.079, 8.96], [5.277, 7.773, 5.892], [3.845, 8.242, 6.46], [9.301, 0.424, 6.859], [4.93, 8.255, 10.468], [4.896, 7.31, 9.171], [1.675, 0.043, 9.046], [8.517, 4.153, 8.548], [9.757, 8.275, 7.592], [2.667, 0.768, 8.009], [8.278, 10.07, 10.601], [7.109, 2.378, 11.193], [8.396, 5.717, 12.444], [6.628, 7.547, 6.746], [4.49, 5.787, 9.614], [3.836, 9.083, 13.853], [4.329, 1.785, 10.269], [7.819, 0.582, 15.566], [4.367, 3.67, 6.463], [5.8, 8.513, 11.806], [9.628, 9.834, 11.423], [10.537, 4.772, 11.164], [8.927, 4.685, 11.349], [0.535, 7.021, 12.357], [2.022, 5.938, 6.295], [6.277, 7.185, 8.313], [7.294, 8.889, 11.246], [3.202, 4.806, 6.329], [3.911, 0.792, 6.998], [8.727, 9.536, 7.51], [6.534, 2.781, 9.718], [3.847, 7.892, 8.064], [1.528, 7.38, 13.673], [3.892, 2.138, 6.04], [4.679, 3.568, 8.052], [0.535, 7.675, 8.398], [0.061, 2.708, 6.589], [6.104, 7.32, 12.814], [7.195, 4.681, 6.091], [7.486, 8.92, 6.678], [1.434, 8.998, 8.642], [0.747, 5.16, 5.578], [5.682, 6.681, 18.442], [3.81, 9.864, 6.218], [10.474, 7.098, 9.809], [7.456, 0.833, 11.147], [5.008, 9.628, 12.742], [6.027, 2.757, 12.308], [7.202, 4.192, 7.629], [10.064, 4.243, 6.24], [1.798, 6.018, 14.458], [3.406, 5.03, 10.608], [5.148, 2.332, 8.981], [7.341, 6.294, 6.03], [0.371, 0.977, 8.845], [2.852, 2.081, 10.863], [2.094, 0.614, 10.524], [2.702, 7.331, 5.706], [9.688, 4.899, 7.691], [8.979, 2.593, 8.665], [5.714, 4.137, 5.613], [2.241, 6.148, 10.581], [2.633, 3.595, 10.209], [8.268, 4.99, 9.894], [9.943, 1.676, 7.713], [4.074, 4.856, 12.032], [5.21, 1.019, 7.994], [2.722, 2.083, 12.461], [10.851, 0.603, 24.082], [2.884, 8.049, 13.025], [10.74, 1.758, 19.43], [2.102, 2.996, 22.066], [3.854, 4.413, 22.547], [2.102, 1.75, 23.654], [9.108, 6.995, 23.657], [10.814, 5.241, 18.444], [7.354, 4.414, 22.547], [9.154, 2.819, 20.004], [7.355, 7.029, 20.279], [9.027, 8.36, 19.915], [4.251, 3.201, 14.863], [3.878, 0.238, 18.755], [9.377, 6.674, 18.836], [9.113, 8.244, 22.075], [5.492, 1.472, 18.194], [2.104, 5.524, 22.267], [10.855, 9.659, 22.56], [2.105, 8.245, 22.074], [2.129, 2.767, 19.799], [3.965, 5.263, 16.705], [10.858, 8.292, 24.036], [3.853, 8.293, 24.03], [9.103, 1.748, 23.652], [3.852, 3.046, 24.022], [7.491, 1.684, 19.762], [7.422, 5.504, 18.967], [10.852, 3.044, 24.027], [5.603, 0.275, 22.263], [9.069, 9.709, 18.427], [5.677, 4.172, 18.602], [7.285, 9.534, 20.336], [3.878, 1.616, 20.256], [5.593, 8.069, 19.967], [3.808, 5.471, 18.666], [5.605, 5.528, 22.259], [10.903, 4.194, 20.364], [7.351, 3.045, 24.018], [3.788, 4.139, 20.325], [3.851, 9.662, 22.556], [8.786, 5.301, 15.554], [3.858, 5.851, 24.075], [3.863, 6.988, 20.098], [9.105, 0.271, 22.268], [2.498, 1.567, 18.145], [7.421, 5.489, 16.929], [5.542, 9.364, 18.358], [3.853, 0.605, 24.078], [7.348, 4.139, 20.5], [2.101, 0.273, 22.269], [5.601, 3.001, 22.064], [7.353, 9.662, 22.556], [1.088, 2.012, 15.408], [7.355, 5.851, 24.074], [3.876, 9.48, 20.418], [9.109, 2.996, 22.066], [9.106, 5.524, 22.263], [7.256, 0.125, 18.368], [5.624, 2.726, 19.961], [5.602, 1.751, 23.648], [5.606, 6.997, 23.654], [10.854, 5.849, 24.08], [10.855, 4.411, 22.552], [8.141, 1.499, 16.943], [2.105, 6.996, 23.658], [8.996, 4.088, 18.516], [7.356, 8.293, 24.027], [1.785, 6.61, 18.761], [5.604, 8.25, 22.071], [7.351, 0.604, 24.076], [2.186, 8.236, 19.862], [4.678, 1.523, 13.546], [3.099, -0.018, 14.208], [8.939, 8.132, 13.07], [2.374, 4.216, 15.605], [7.511, 4.063, 14.739], [6.228, 7.686, 16.276], [9.186, 0.237, 14.753], [11.001, 0.652, 17.295], [2.104, 4.111, 18.254], [0.87, 0.669, 13.606], [8.22, 7.066, 14.978], [5.986, 5.032, 13.113], [6.514, 1.257, 14.848], [4.399, 8.393, 15.175], [10.587, 4.997, 16.473], [8.486, 3.151, 11.63], [2.326, 9.465, 18.291], [7.223, 9.771, 16.378], [6.03, 3.214, 16.389], [10.877, 9.028, 20.433]]}, "notes_on_the_results": {"known_limit": "Where our DFT code holds a lanthanide's 4f shell in the core, it uses pslibrary's PAW files with an added f projector. That projector was set by agreement with VASP, so a repeat in VASP isn't wholly independent. "}, "run_times": ["melt and quench of 2 cells with the learned potential PET-MAD, 64 runs (164 atoms): 2,838 to 6,521 s each on 4 vCPUs (AMD EPYC, Intel Xeon).", "r²SCAN relaxation in our DFT code, 127 runs (164 atoms): 148 to 838 s each on 16 vCPUs (AMD EPYC, Intel Xeon).", "HSE06 single point in our DFT code, 4 runs (164 atoms): 502 to 893 s each on 16 vCPUs (AMD EPYC, Intel Xeon)."]}